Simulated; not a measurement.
{"formula": "PbVTeO6", "space_group": "P-31c", "property": "effective masses", "method": {"name": "r²SCAN without spin–orbit coupling or phonons, as the bare bands' conductivity masses, averaged over each edge's carriers at 300 K", "program": "The DFT code and BoltzTraP2 26.3.1"}, "notes": ["A carrier's mass is the harmonic mean over directions.", "The distance to the next band is the least at one k-point, among the states within 0.1 eV of the edge.", "The masses are averaged over magnetic domains.", "The moments are held in their order, which a real crystal may have lost at 300 K. Another order, even of nearly the same energy, can halve or double a heavy mass.", "Values are capped at 50 mₑ. A heavier mass is only rough, and the interpolation's noise can make it far too light.", "The remaining notes are on the crystal's structure and ground state.", "r²SCAN can choose the wrong magnetic order, or give one to a crystal that really has none."], "caution": "Some of these results are doubtful; see the notes after them.", "values": {"electron_mass_mₑ": 5.5, "electron_masses_by_direction_mₑ": {"in the ab plane": 5.8, "along c": 5.0}, "electron_density_of_states_mass_mₑ": 5.6, "effective_density_of_conduction_states_at_300_K_per_cm3": 3.4e+20, "distance_to_the_next_conduction_band_of_its_spin_eV": 0.0, "hole_mass_mₑ": 8.0, "hole_masses_by_direction_mₑ": {"in the ab plane": 5.4, "along c": "over 50"}, "hole_density_of_states_mass_mₑ": 13, "effective_density_of_valence_states_at_300_K_per_cm3": 1.2e+21, "distance_to_the_next_valence_band_of_its_spin_eV": 0.0}, "structure": {"cell": {"a": 5.185, "c": 10.691}, "sites": [["Pb", "2b", 0, 0, 0], ["V", "2c", "1/3", "2/3", 0.25], ["Te", "2d", "2/3", "1/3", 0.25], ["O", "12i", -0.0002, 0.3899, 0.6486]], "relaxed_in": "r²SCAN", "starting_structure": "a calculated one from the Alexandria database"}, "ground_state": {"method": "r²SCAN", "program": "dft", "energy_above_hull_meV_per_atom": 27, "magnetic_order": "antiferromagnetic"}, "notes_on_the_results": {"notes": ["Holes: 5.36 mₑ in the ab plane and 420 along c, with a harmonic mean of 7.99. Their density-of-states mass, with all bands and valleys, is 13.0 mₑ. Two bands of one spin meet at the edge, to within 5 meV.", "HSE06 puts a band edge in another valley, so the masses may differ from these.", "The gap of these bands, 0.84 eV, is well under HSE06's, 2.85, but HSE06 can overstate the gaps of such compounds, so either may be the nearer.", "The magnetic cell is twice as large as the crystal's primitive cell. That folds the bands, so the next band can be the same one, brought from another wavevector.", "The remaining notes are on the crystal's structure and ground state.", "The ground state's band edges weren't searched for again with spin–orbit coupling, so its gap with that may be too wide.", "Without a U, the gap in r²SCAN of a compound with moments on an open d shell can be several times too narrow."], "on_the_method": {"known_error": "We have no test on magnets or on bands as narrow as its electrons' and holes', whose masses depend strongly on the functional, and whose real carriers often hop as small polarons."}}, "run_times": {"this_property": ["r²SCAN single point with band energies, 5 runs (36 atoms, 128 k-points, spin-polarised): from 57 s (bands at 36 k-points) to 2.6 min (bands at 320 k-points) on 16 vCPUs (Intel Xeon), summing to 11 min.", "BoltzTraP2, band interpolation and Boltzmann transport (36 atoms, 12 bands, 385 irreducible k-points): 4 s on 4 vCPUs (AMD EPYC).", "Together these used 2.8 vCPU-hours."]}}